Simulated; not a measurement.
{"formula": "SmBS3", "space_group": "Pna2_1", "property": "electronic permittivity and Born charges", "method": {"name": "HSE06 perturbation theory, with the ions held, on the structure from r²SCAN", "program": "our DFT code", "known_error": "In our tests of HSE06 on 19 crystals without moments, the electronic permittivity was typically 2% from the measured one, and at worst 35% too low, but no tested crystal had 4f in the core."}, "notes": ["The indices and the reflectance, at normal incidence, hold well below the gap and above the vibrations, and the polarisability is by Clausius and Mossotti's relation. A single permittivity is a mean over directions, and the single index and the reflectance follow from the mean electronic permittivity. The principal indices are listed lowest first, and the birefringence is their spread.", "Tensors have x along a and y in the plane of a and b, and a Born tensor is that of the atom at its site's listed position, with a row for each direction of the field. An element's sites are numbered in the structure's order.", "The structure's stability wasn't tested in HSE06.", "The remaining notes are on the crystal's structure and ground state.", "Sm is calculated as trivalent, with its 4f electrons held in the core, so their moment and levels are left out. Its PAW file is pslibrary's, regenerated with an added f projector that was set by agreement with VASP.", "Sm's empty 4f level may really lie below the conduction band, and narrow the gap.", "The gap in r²SCAN is usually too narrow, unless a real 4f level lies inside it."], "values": {"electronic_permittivity": 5.91, "refractive_index": 2.43, "principal_refractive_indices": [2.372, 2.459, 2.461], "birefringence": 0.088, "reflectance_below_the_gap": 0.174, "electronic_polarisability_Å3_per_formula_unit": 14.7, "electronic_permittivity_tensor": [[5.63, 0, 0], [0, 6.06, 0], [0, 0, 6.05]], "born_charges_e": [{"site": "Sm", "mean": 4.04, "tensor": [[3.84, -0.04, -0.35], [-0.08, 4.16, -0.51], [0.14, -0.37, 4.11]]}, {"site": "B", "mean": 1.69, "tensor": [[1.36, -0.94, 0.96], [-0.71, 1.89, 0.43], [0.86, 0.81, 1.8]]}, {"site": "S1", "mean": -1.95, "tensor": [[-2.14, -0.33, 0.8], [-0.31, -2.14, -0.02], [0.83, 0.07, -1.56]]}, {"site": "S2", "mean": -1.93, "tensor": [[-1.24, 0.53, 0.06], [0.51, -1.98, -0.12], [-0.14, -0.29, -2.58]]}, {"site": "S3", "mean": -1.85, "tensor": [[-1.82, -0.39, 0.02], [-0.36, -1.94, -0.57], [0.13, -0.61, -1.78]]}]}, "structure": {"cell": {"a": 7.389, "b": 6.078, "c": 8.854}, "sites": [["Sm", "4a", 0.1177, 0.0619, 0], ["B", "4a", 0.1435, 0.5998, 0.1697], ["S", "4a", 0.0043, 0.3867, 0.5082], ["S", "4a", 0.1741, 0.8318, 0.2976], ["S", "4a", 0.2061, 0.8655, 0.6988]], "relaxed_in": "r²SCAN", "starting_structure": "a measured one from the Crystallography Open Database"}, "ground_state": {"method": "r²SCAN", "program": "our DFT code", "energy_above_hull_meV_per_atom": 0, "magnetic_order_without_4f_moments": "none"}, "notes_on_the_results": {"notes": ["The field's first k-mesh was too coarse, so HSE06's response is from a finer one."]}, "run_times": {"this_property": ["Our DFT code, HSE06 single point (20 atoms, 12 k-points): 86 s on 16 vCPUs (AMD EPYC).", "Our DFT code, HSE06 DFPT permittivity and Born charges with their ground state (20 atoms, 12 k-points): 13 min on 16 vCPUs (AMD EPYC).", "Our DFT code, HSE06 DFPT permittivity and Born charges with their ground state (20 atoms, 54 k-points): 23 min on 32 vCPUs (AMD EPYC).", "Our DFT code, r²SCAN DFPT permittivity and Born charges with their ground state, 2 runs (20 atoms): 49 s (12 k-points) and 2.5 min (54 k-points, 96-point k-mesh for the field's response in a reduced basis) on 16 vCPUs (AMD EPYC).", "Together these used 17 vCPU-hours."]}}